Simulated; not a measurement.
{"formula": "Cs3MnCl6", "space_group": "I4/mmm", "property": "refractive index and optical absorption", "method": {"name": "r²SCAN+U+rVV10 by independent particles, moved to HSE06's gap, without excitons, local fields, phonons or spin–orbit coupling", "program": "dft", "known_error": "We have no test on magnets, and in our tests on 54 other crystals with direct gaps over 1.2 eV, it missed the refractive index measured below the gap by 3% on average."}, "notes": ["In a magnet one shift for all transitions is crude, and those within an ion's own shell, which colour many such crystals, are missing.", "The onsets share the error of HSE06's gap. In our tests on 44 magnetic insulators of 3d metals, HSE06 missed the measured gap, mostly an edge of absorption, by 0.7 eV on average, and was usually too wide.", "The remaining notes are on the crystal's structure and ground state.", "In our tests on five chlorides and bromides, the gap in r²SCAN with a U was up to 1.5 eV too narrow.", "r²SCAN+U+rVV10 can choose the wrong magnetic order, or give one to a crystal that really has none."], "caution": "Some of these results are doubtful; see the notes after them.", "structure": {"cell": {"a": 7.498, "c": 12.375}, "sites": [["Cs", "2a", 0, 0, 0], ["Cs", "4d", 0, 0.5, 0.25], ["Mn", "2b", 0, 0, 0.5], ["Cl", "4e", 0, 0, 0.2737], ["Cl", "8j", 0.198, 0.5, 0]], "relaxed_in": "r²SCAN+U+rVV10 (U = 1.7 eV on Mn)", "starting_structure": "a calculated one from the Alexandria database"}, "values": {"refractive_index_at_long_wavelengths": 1.72, "electronic_permittivity": 2.96, "refractive_index_at_589_nm": 1.79, "refractive_index_at_589_nm_by_polarisation": {"across c": 1.85, "along c": 1.65}, "birefringence_at_long_wavelengths": 0.137, "birefringence_at_589_nm": 0.2, "abbe_number": null, "onset_of_direct_absorption_at_1_per_μm_eV": 3.1, "onset_above_band_gap_eV": 0.56, "onset_of_direct_absorption_at_10_per_μm_eV": 3.23, "direct_absorption_at_589_nm_per_μm": 0, "efficiency_of_an_ideal_solar_cell_0.5_μm_thick_by_direct_absorption_percent": 4.9}, "ground_state": {"method": "r²SCAN+U+rVV10", "program": "dft", "energy_above_hull_meV_per_atom": 77, "magnetic_order": "antiferromagnetic"}, "notes_on_the_results": {"notes": ["Every transition is moved up by 1.08 eV, which makes the least direct gap 2.60 eV, as in HSE06. The band gap in HSE06 is 2.54 eV, and without phonons nothing is absorbed between the two.", "The transition across r²SCAN+U+rVV10's least direct gap is forbidden or nearly so: its Kane energy 2|p|²/m is under 0.01 eV. The first transition at that point whose mean Kane energy is 1 eV or more lies 1.02 eV higher.", "Direct absorption that is under 1 per μm, but can still matter in a thick piece, begins at the least direct gap of 2.60 eV.", "Some polarisation reaches 1 per μm at 3.07 eV, but from 4.38 to 4.72 eV none does, and only at 5.58 eV do they all. By axis, it is first reached at 3.07 eV across c and 5.58 eV along c. In between, the strongest absorption falls back to 0.00 per μm, at 4.46 eV.", "Up to 10 eV, the mean ε₂, smoothed by 0.1 eV, has peaks of 2.3 at 3.7 eV, 2.4 at 4.9 eV, 1.8 at 6.1 eV and 2.4 at 9.0 eV.", "The mean index rises by 0.0743 from 656 to 486 nm, for an Abbe number of 10.6, which doesn't count, since the crystal absorbs at or near those wavelengths.", "Sunlight (AM1.5G) offers 5.8 mA/cm² above the band gap of 2.54 eV, of which a film 500 nm thick on a mirror, with no reflection at its front, absorbs 2.4 by direct transitions. With only the radiative loss of a perfect absorber with that gap, a film's efficiency would be 4.9%.", "A weaker band lies below the main absorption, and the onset at 1 per μm may be either's."]}, "run_times": {"this_property": ["HSE06 single point with band energies (20 atoms, 16 k-points, bands at 6 k-points, spin-polarised): 60 s on 32 vCPUs (AMD EPYC).", "r²SCAN+U+rVV10 single point with independent-particle optics (20 atoms, 64 k-points, 213 bands, k·p interpolation between the k-points, spin-polarised): 83 s on 16 vCPUs (Intel Xeon).", "r²SCAN+U+rVV10 single point with independent-particle optics (20 atoms, 64 k-points, 1 k-point for the optics, 51 empty bands, spin-polarised): 57 s on 16 vCPUs (Intel Xeon).", "Together these used 69 vCPU-minutes."]}}